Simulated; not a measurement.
{"formula": "TlAlSiO4", "space_group": "Pnma", "property": "orbital make-up of the electronic states", "method": {"name": "r²SCAN, with Löwdin's projections of the states", "program": "our DFT code", "known_error": "In our tests on 61 crystals, our DFT code and VASP agreed within 0.05 eV on a centre and 1 point on a share nine times in ten, but another choice of orbitals often changes a share by 10 to 60% of itself, and typically moves a centre by 0.1 eV, or by 0.3 for an early metal's d and 0.7 for a metal's p."}, "notes": ["Our DFT code projects the states on free atoms' orbitals, made orthogonal by Löwdin's method, and our own script averages over energy, so counts and shares are approximate.", "A shell's centre is the mean energy of the middle 80% of its filled states, over all its element's atoms, and its marks are the means around their 10% and 90% points. Its count includes its share of the bonds, so a formally empty shell has one too.", "What a shell has below the lowest energy that is counted, as in the 2s bands of N, O and F, is left out, so its count can be short.", "Energies are from the valence-band top, and states are counted down to −12 eV, or −17 for Tl 6s. A shell may have gaps between its marks, so its centre is a mean and needn't be a level. Weight in a distant band can pull a mark far out, and the centre too.", "The shares of the highest filled and the lowest empty state are means over any states that are degenerate with them. Those within 0.3 eV can differ, since a flatter band nearby can outweigh that state.", "The rest of the states lies in shells that aren't named, such as most elements' outer s, or in no orbital, as between the atoms.", "These states are calculated without spin–orbit coupling, which would split Tl 6p.", "The remaining notes are on the crystal's structure and ground state.", "The gap in r²SCAN is typically 20 to 30% too narrow, by our tests.", "With spin–orbit coupling a gap in r²SCAN is usually too narrow, so it needn't be nearer the real one than the gap without."], "caution": "The crystal's structure or ground state is in some doubt; see the notes after the results.", "structure": {"cell": {"a": 8.198, "b": 5.408, "c": 9.51}, "sites": [["Tl", "4c", 0.009, 0.25, 0.1834], ["Al", "4c", 0.3079, 0.25, 0.9124], ["Si", "4c", 0.2087, 0.25, 0.5731], ["O", "4c", 0.0148, 0.25, 0.562], ["O", "4c", 0.269, 0.25, 0.734], ["O", "8d", 0.2146, 0.5075, 0.9932]], "relaxed_in": "r²SCAN", "starting_structure": "a measured one from the Crystallography Open Database"}, "values": {"filled_shells": {"Tl 6s": {"electrons_per_atom": 1.8, "centre_eV": -2.34, "lower_mark_eV": -4.2, "upper_mark_eV": -0.4}, "Tl 6p": {"electrons_per_atom": 0.5, "centre_eV": -2.11, "lower_mark_eV": -4.1, "upper_mark_eV": -0.6}, "Al 3p": {"electrons_per_atom": 0.7, "centre_eV": -3.68, "lower_mark_eV": -5.7, "upper_mark_eV": -1.3}, "Si 3p": {"electrons_per_atom": 0.9, "centre_eV": -4.04, "lower_mark_eV": -5.4, "upper_mark_eV": -1.8}, "O 2p": {"electrons_per_atom": 5.2, "centre_eV": -2.34, "lower_mark_eV": -5.5, "upper_mark_eV": -0.4}}, "shares_within_0.3_eV_of_the_valence_band_top_percent": {"O 2p": 90, "Tl 6s": 7, "Tl 6p": 1, "the rest": 1}, "shares_within_0.3_eV_of_the_conduction_band_bottom_percent": {"Tl 6p": 86, "O 2p": 3, "Tl 6s": 1, "Al 3p": 1, "the rest": 9}, "shares_of_the_highest_filled_state_percent": {"O 2p": 92, "Tl 6s": 6, "the rest": 1}, "shares_of_the_lowest_empty_state_percent": {"Tl 6p": 88, "O 2p": 2, "the rest": 10}}, "ground_state": {"method": "r²SCAN", "program": "our DFT code", "energy_above_hull_meV_per_atom": 0, "magnetic_order": "none"}, "notes_on_the_results": {"notes": ["The remaining notes are on the crystal's structure and ground state.", "The crystal's relaxation began in space group P2_1/c with 28 atoms in the primitive cell, and ended within 0.03 Å of the higher symmetry of space group Pnma.", "Learned potentials relaxed some other structures of this formula and put them higher, and DFT didn't calculate them, so one may still be lower."]}, "run_times": {"this_property": ["Our DFT code, r²SCAN single point with density of states (28 atoms, 45 k-points, 420-point k-mesh for the density of states): 43 s on 16 vCPUs (AMD EPYC)."]}}